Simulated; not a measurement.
{"formula": "MnFeRuSi", "space_group": "F-43m", "property": "optical response and colour of a metal", "method": {"name": "r²SCAN", "program": "dft", "known_error": "In our tests on 21 metals, its reflectance near 633 nm missed the measured one by 4 percentage points in the median, but by 19 to 28 in copper, TiN and AuAl₂, and in an earlier test by 38 in VN."}, "notes": ["The spectrum is that of independent particles, without local fields or spin–orbit coupling. The free electrons' damping isn't calculated, but taken as 0.1 eV. The transitions between bands are smeared by 0.1 eV, and their lifetimes, which would smooth peaks and dips, are left out.", "A reflectance is a flat surface's at normal incidence, and the colour is that of its mirror reflection in daylight. They and ε are means over polarisations. The film is free-standing and has that mean ε, and the sunlight is AM1.5G. The sphere is far smaller than the wavelength, and a value for a range is a mean over photon energy.", "These are the figures of the magnetic order that is given, and can change much with that order. The plasma energy and colour can be far off if the moments are false. Its magnetic order, with its orbitals, has less symmetry than the structure, and so adds to any difference between polarisations. Domains, or warmth, would average that part out.", "The lowest plasmon is taken as the first energy at which ε₁ rises through zero with an ε₂ under 2, or under 5 if that zero is sharp. The strongest peak of energy loss can lie far higher. Over 8 eV ε₁ often grazes zero, so the plasmon can be many eV wide, and another zero could have counted. Its energy hasn't been tested against measurement.", "The remaining notes are on the crystal's structure and ground state.", "r²SCAN puts the magnetic metals Cr, Fe and Co too low in energy beside many of their compounds, so one that has been made can seem unstable, most of all where that element is among its competing phases.", "r²SCAN can give a metal moments that are too large, or that the real one lacks, and can choose the wrong order."], "caution": "The crystal's structure or ground state is in some doubt; see the notes after the results.", "values": {"unscreened_plasma_energy_of_free_electrons_eV": 3.03, "polarisation_of_plasmon_and_onset": "in the direction in which the crystal conducts best", "lowest_plasmon_eV": 20.72, "interband_onset_eV": null, "reflectance_percent": {"450 nm": 52, "550 nm": 51, "633 nm": 51, "650 nm": 50}, "permittivity_at_633_nm": {"ε1": 12, "ε2": 23}, "interband_ε2": {"0.5 eV": 52, "0.75 eV": 47, "1 eV": 30, "1.25 eV": 21, "1.5 eV": 20, "2 eV": 23, "3 eV": 25, "5 eV": 8.8}, "colour_CIELAB": {"L*": 77, "a*": 1, "b*": -1, "C*": 1}, "sunlight_absorbed_by_an_opaque_piece_percent": 46, "daylight_through_a_10_nm_film_percent": 19, "width_of_hyperbolic_range_eV": null, "absorption_of_a_small_sphere_in_water_um2_per_um3": {"400 to 700 nm": 9.0, "700 to 1350 nm": 4.9}, "mean_interband_ε2_from_800_to_2500_nm": 32}, "structure": {"cell": {"a": 5.764}, "sites": [["Mn", "4a", 0, 0, 0], ["Fe", "4c", 0.25, 0.25, 0.25], ["Ru", "4d", 0.75, 0.75, 0.75], ["Si", "4b", 0.5, 0.5, 0.5]], "relaxed_in": "r²SCAN", "starting_structure": "a calculated one from the Open Quantum Materials Database"}, "ground_state": {"method": "r²SCAN", "program": "dft", "energy_above_hull_meV_per_atom": 66, "magnetic_order": "antiferromagnetic"}, "notes_on_the_results": {"notes": ["The free electrons' plasma energy is 3.03 eV (3.6 at 37° from b, 3.6 at 39° from c and 1.5 at 55° from c). The plasmon is given for light polarised in the direction in which the crystal conducts best. That polarisation's ε₁ first rises through zero at 1.19 eV, but with an ε₂ of 19 that is too damped to count as a plasmon. The lowest zero that is sharp, or has little loss, is the plasmon at 20.72 eV.", "Up to 8 eV, the mean ε₂ of the transitions between bands has a local peak of 25 at 2.9 eV. For light polarised in the direction in which the crystal conducts best, the ε₂ of the transitions between bands is already over 1 at 0.3 eV, the lowest energy that is looked at, so no onset is given. A clear window, in which it stays under 1 just above the plasmon, is looked for only where the plasmon lies under 5 eV.", "At 633 nm, depending on the polarisation, the reflectance runs from 49 to 55%, a contrast of 6 points.", "The absorption of a small sphere of it in water has no strong, clear peak between 0.5 and 5 eV, but rises to 60 μm² per μm³ by 5 eV. The sphere's plasmon needs ε₁ near −3.5 and a small ε₂.", "From 0.3 eV, the lowest energy that is looked at, to 1.18 eV, ε₁ is negative for one polarisation and positive for another, and that is the widest of several such stretches. But to count as hyperbolic it has to be larger in size than ε₂ in both, and no such range is 0.05 eV wide. Within that stretch it comes nearest at 0.40 eV, where ε is −56 + 103i at 45° from a and 37 + 42i at 55° from c.", "The order of its spins splits polarisations that the structure makes alike, so its contrast between polarisations and any hyperbolic range may owe something to that order, and aren't given as values.", "The remaining notes are on the crystal's structure and ground state.", "In its magnetic order, a distortion strains the crystal by up to 0.9% and shifts atoms by up to 0.03 Å, which is averaged out in the structure that is given."]}, "run_times": {"this_property": ["r²SCAN single point with independent-particle optics (8 atoms, 864 k-points, 114 bands, k·p interpolation between the k-points, spin-polarised): 2.9 min on 4 vCPUs (AMD EPYC)."]}}